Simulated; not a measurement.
{"formula": "CdSiAs2", "space_group": "I-42d", "property": "point defect", "of": {"defect": "Si vacancy"}, "method": {"name": "r²SCAN supercell at one k-point, searched from several starting structures in PBEsol, corrected for its size, and set against HSE06's band edges", "program": "VASP 6.6.1, with our DFT code for the band edges and the permittivity, and pydefect 0.10.1 for the correction", "known_error": "This sort of defect wasn't checked systematically, but donors' levels deeper than 0.1 eV were 0.4 eV from measured ones on average, and anion vacancies' 0.6 eV; formation energies were 0.5 eV off for Schottky and Frenkel pairs, nearly all in halides, and a like calculation of neutral oxygen vacancies was 0.8 eV off."}, "notes": ["Charges from +4 to −4 were calculated, in a supercell of 48 atoms whose images lie 10.8 Å apart. There, at one mean-value k-point, away from Γ, VASP relaxed 55 defect structures with PBEsol, and then, with r²SCAN, the best at each charge that the defect held. A relaxation stops, often at its first step in the second functional, once it is predicted to gain under 4 meV more in the first or 8 meV in the second, and that gain is counted. One that runs out of steps may have up to 50 meV left. The size correction (after Kumagai and Oba) uses a static permittivity of 13.5 to 14.1 by axis."], "caution": "Some of these results are doubtful; see the notes after them.", "values": {"host_band_gap_eV": 1.43, "stable_charges": [2, 0, -3, -4], "further_charges_may_be_stable": true, "transition_levels": [{"charges": "+2/0", "above_valence_band_eV": 0.28, "below_conduction_band_eV": 1.14}, {"charges": "0/-3", "above_valence_band_eV": 1.07, "below_conduction_band_eV": 0.36}, {"charges": "-3/-4", "above_valence_band_eV": 1.33, "below_conduction_band_eV": 0.1}], "formation_energy_with_fermi_level_at_valence_band_top_eV": {"+3": 2.03, "+2": 1.26, "+1": 1.59, "0": 1.83, "-1": 2.98, "-2": 4.09, "-3": 5.04, "-4": 6.37}, "formation_energy_with_fermi_level_in_mid_gap_eV": 1.83, "growth_for_these_energies": {"favours_the_defect": "most", "chemical_potentials_from_elements_at_0_K_eV": {"Si": -0.37}, "in_equilibrium_with": ["solid CdAs₂ from the Materials Project"]}, "opposite_growth": {"chemical_potentials_from_elements_at_0_K_eV": {"Si": 0.0}, "in_equilibrium_with": ["elemental Si"], "adds_to_formation_energy_eV": 0.37}, "unpaired_electrons": {"+2": 0, "0": 0, "-3": 1, "-4": 0}, "capture_of_a_carrier": {"charge_before": -3, "captures": "hole", "zero_phonon_line_eV": 0.95, "relaxation_energy_eV": 0.12, "mean_phonon_energy_meV": 18, "huang_rhys_factor": 7.1, "classical_barrier_to_nonradiative_capture_eV": 1.36, "emission_peak_if_radiative_eV": 0.82, "emission_width_at_300_K_eV": 0.19}}, "structure": {"cell": {"a": 5.918, "c": 10.937}, "sites": [["Cd", "4a", 0, 0, 0], ["Si", "4b", 0, 0, 0.5], ["As", "8d", 0.2905, 0.25, 0.125]], "relaxed_in": "r²SCAN", "starting_structure": "a calculated one from the Materials Project"}, "ground_state": {"method": "r²SCAN", "program": "our DFT code", "energy_above_hull_meV_per_atom": 0, "magnetic_order": "none"}, "notes_on_the_results": {"notes": ["Aligned by the mean electrostatic potential, HSE06's valence-band top lies 0.20 eV below r²SCAN's, and its conduction-band bottom 0.15 eV above r²SCAN's, whose gap is 1.08 eV with the supercell's settings. Unless it is said below, a deep level stays put while those edges move, so its depth changes by that edge's shift.", "The level (+2/0) takes more than one electron at once, but there the charge +1 lies 0.05 eV higher, so near that a negative U isn't shown. The level (0/−3) takes more than one electron at once (negative U), and there the charge −1 lies 0.08 eV higher and −2 lies 0.12 eV higher.", "At a charge of −4, its 4 nearest As (at first 2.37 Å away) move about 0.25 Å inwards. At a charge of −3, with one unpaired electron and 49% of the atoms' spin on two As, its 4 nearest As (at first 2.37 Å away) move about 0.25 Å inwards. At a charge of 0, one As atom nearby moves 2.2 Å, into the empty site, and then has 3 As at 2.46 to 2.51 Å. At a charge of +2, one As atom nearby moves 2.1 Å, into the empty site, and then has 3 As at 2.47 Å.", "At a charge of −3 the defect can capture a hole from the valence-band top, which frees 0.95 eV. The atoms then move, by 3.5 amu^½ Å in mass-weighted distance, and give 0.12 eV to phonons, so the emission peaks at 0.82 eV. By the forces that set off that motion, the phonons' mean energy is 18 meV, and so the Huang–Rhys factor is 7.1. That makes the band 0.11 eV wide at half its height in the cold, and 0.19 eV at 300 K. The two states' parabolas cross 1.4 eV up, which is the classical barrier to capture without light. Any error in HSE06's gap passes into these energies. This capture is at the level (−2/−3), 0.95 eV above the valence-band top and 0.48 eV below the conduction-band bottom. That isn't among the levels above, since the state at a charge of −2 misses being stable by 0.12 eV where it comes nearest. In that state, with two unpaired electrons and 51% of the atoms' spin on three As, its 4 nearest As (at first 2.37 Å away) move by 0.1 to 0.3 Å inwards. Stiff modes rule the phonons' mean energy, so the Huang–Rhys factor is a lower bound. In our tests in GaN, this method's emission peaks were 0.15 to 0.9 eV too low.", "At a charge of −2 or above, the vacancy's holes can bond the anions around it in many ways. So further starting structures brought those anions together, or moved one towards the empty site. The most promising new structures, if any, were also relaxed in r²SCAN, and count where it finds them clearly lower. A still lower one isn't ruled out. That near the valence-band top, and at so high a charge, (+2/0) may not lie in the gap at all, given the error of the correction for the cell's size. That near the conduction-band bottom, and at so high a charge, (−3/−4) may not lie in the gap at all, given the error of the correction for the cell's size.", "With the Fermi level at the valence-band top, the formation energy is 2.93 eV at a charge of +4. By these runs that charge is never stable, and in a larger cell the defect may not keep it.", "At a charge of +3, where it isn't stable, the last carriers may be the band's own, which only so small a cell holds near the defect. The size correction reaches 2.7 eV, so the energy at a charge of −3 and −4 is less sure. The level (−3/−4) lies inside r²SCAN's own conduction band, and would leave the gap if it moved with that edge to HSE06's. Each charge's spin was chosen at a k-point that splits degenerate levels, and in PBEsol unless another came close there, so a higher one may be the true one. At a charge of 0 and +2 it has in effect become As on Si's site beside a vacancy of As. No barrier to that change was calculated, so a plain vacancy may persist, with other levels. Only the nearest neighbours are listed, so longer bonds may be left out.", "The remaining notes are on the crystal's structure and ground state.", "At its size, the gap in r²SCAN is typically 20 to 40% too narrow, by our tests, and can be under half the real one."]}, "run_times": {"this_property": ["Our DFT code, r²SCAN single point (8 atoms, 75 k-points): 4 s on 4 vCPUs (AMD EPYC).", "Our DFT code, HSE06 single point with band energies (8 atoms, 75 k-points, bands at 4 k-points): 55 s on 16 vCPUs (Intel Xeon).", "Our DFT code, r²SCAN single point with band energies (8 atoms, 5×5×5 k-mesh, bands at 4 k-points): 9 s on 4 vCPUs (AMD EPYC).", "Our DFT code, r²SCAN DFPT Γ-point phonons, permittivity and Born charges with their ground state (8 atoms, 147 k-points, further k-points of its own for the field's response): 3.1 min on 4 vCPUs (Intel Xeon 6975P-C).", "pydefect, finite-size charge corrections, 61 runs: 2 to 3 s each on 4 vCPUs (AMD EPYC), summing to 2.1 min.", "Its runs, timed or not, include those on the perfect crystal, and any on an element, but not those behind its hull of competing phases."]}}